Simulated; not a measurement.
{"fragment": "SiF2", "formula": "SiF2", "face": "HfSi(210)", "about": "Part of a network of reactions for the thermal atomic layer deposition of HfSi on itself. The slab was cut from the crystal at rev-vdW-DF2's lattice (a = 6.878, b = 3.778, c = 5.234 Å), and is 6.0 Å thick, with its lowest 42% of atoms held and Si outermost. In rev-vdW-DF2 it had the lowest surface energy of 39 endings of 9 low-index faces that aren't polar, each in its smallest cell, at chemical potentials midway between those of the film's equilibria with its two neighbouring solids. In rev-vdW-DF2's tests of this slab with Cl, CO and an adatom, a finer k-mesh than the energies' moved an energy of adsorption by up to 0.004 eV (0.2%), a wider cell (where the site was the same) by 0.009 eV (0.5%), and more held layers by 0.07 eV (4.1%), where the percentages are of those energies' mean size.", "method": "Plane-wave PAW DFT. rev-vdW-DF2 made the structures and vibrations, from starts that learned potentials proposed, and r²SCAN+rVV10, optB88-vdW and RPBE are single points on those structures. optB88-vdW is close kin to rev-vdW-DF2, so their agreement shows little, and RPBE has no dispersion, so it binds large fragments too weakly. A star marks what is adsorbed. Each fragment is alone in its cell on a clean face, where a film that grows is crowded and rough. Energies are electronic, with no zero-point energy unless they say so. The slab is Hf24Si24, with its lowest 20 atoms held, in a cell of 1.07 nm² by 22.5 Å, with a dipole correction. Its k-mesh is 2×2 shifted for structures and 3×3 for energies, which are extrapolated from a Gaussian smearing of 0.2 eV. Each energy had a search for lower electronic states. rev-vdW-DF2's also tested for a magnet, and the other methods have spin only where it found one. Free molecules and solids were relaxed in rev-vdW-DF2 too, in cells and meshes of their own, and each method has one cutoff for them and the slab. Atoms count as bonded within 1.22 times the sum of their covalent radii plus 0.1 Å, and hollows of different stacking aren't told apart. Wavenumbers are with the slab held still, so by the reduced mass the stretch of a bond to one of its atoms is too low, by up to about half where that atom is much the lighter.", "search": "The learned potential PET-MAD relaxed 112 starts, which were made by docking it at random sites. It then tried 64 changes to the lowest. Another learned potential relaxed 144 more starts. DFT relaxed 4 of the proposed structures.", "known_errors": ["Against 9 binding energies of H, O and small molecules on Ru, Rh and Ir, derived from measurements, the mean absolute error was 0.33 eV (29% of the mean size) in rev-vdW-DF2, 0.49 (43%) in r²SCAN+rVV10, 0.33 (29%) in optB88-vdW and 0.29 (25%) in RPBE. In rev-vdW-DF2, all of them were too strong. RPBE's error is mostly that of NH₃ and two alkanes, which it binds too weakly or not at all. In rev-vdW-DF2, 7 differences between them of over 0.2 eV (0.61 on average) were 25% off, and 100% had the right sign. So rev-vdW-DF2 missed our pass mark (0.2 eV and 25%, with differences under 50% off and 85% right in sign). Trends between faces are barely tested. No measured case had a halogen, a precursor or a large ligand, or was on Mo or a compound.", "A random 75 early fragments were searched again, about three times as hard and from another seed. In rev-vdW-DF2 that found a state over 0.1 eV lower (3% of a mean formation energy) in 6 of them, by at most 0.8 eV. The larger ones among them had had about 50 to 65 starts on PET-MAD, where later ones have 112."], "first_starts_that_became_something_else_on_PET-MAD": {"SiF* + F*": 3}, "adsorption_energy_eV": {"reaction": "SiF2(g) → SiF2*", "rev-vdW-DF2": -1.9, "r²SCAN+rVV10": -2.23, "optB88-vdW": -1.88, "RPBE": -1.36, "range": "0.87 eV, 47% of their mean size (0.35 eV without RPBE)", "signs": "agree"}, "formation_energy_eV": {"reaction": "2 HF(g) + SiH4(g) → SiF2* + 3 H2(g)", "rev-vdW-DF2": -3.0, "r²SCAN+rVV10": -3.09, "optB88-vdW": -3.07, "RPBE": -2.24, "range": "0.85 eV, 30% of their mean size (0.09 eV without RPBE)", "signs": "agree"}, "desorption": {"about": "Whole, by detailed balance with an ideal gas, assuming that every collision sticks with no barrier, on 15 sites a nm². It may react sooner. The adsorbate's atoms vibrate harmonically on a rigid slab, with imaginary modes and those under 50 cm⁻¹ raised to that, which understates the entropy of what is loosely bound.", "°C": [200, 300, 400], "rev-vdW-DF2_zero_point_change_on_adsorbing_eV": 0.04, "free_energy_of_adsorption_at_10_Pa_eV": {"rev-vdW-DF2": [-0.6, -0.35, -0.09], "r²SCAN+rVV10": [-0.93, -0.68, -0.42], "optB88-vdW": [-0.57, -0.32, -0.06], "RPBE": [-0.06, 0.2, 0.45]}, "log10_rate_constant_per_s": {"rev-vdW-DF2": [-2.4, 0.9, 3.2], "r²SCAN+rVV10": [-5.9, -2.0, 0.8], "optB88-vdW": [-2.1, 1.2, 3.4], "RPBE": [3.4, 5.7, 7.3], "range": [9.3, 7.7, 6.5], "range_without_RPBE": [3.8, 3.2, 2.6]}}, "in_rev-vdW-DF2": {"bonded": "Si to 2 Hf and 1 Si; F to 1 Hf", "bonds_to_the_slab_Å": {"Si2–Si(s)": [2.54], "Si2–Hf(s)": [2.6, 3.03], "F3–Hf(s)": [2.26]}, "own_bonds_Å": {"F1–Si2": 1.61, "Si2–F3": 1.76}, "bader_charge_e": -0.5, "bader_charges_e": {"F1": -0.85, "Si2": 1.22, "F3": -0.86}, "work_function_eV": {"clean": 4.4, "with_it": 4.75}, "d_band_centre_of_the_bonded_atoms_when_clean_eV": 1.42, "largest_move_of_a_slab_atom_Å": 0.14, "wavenumbers_cm-1": "82 96 134 174 202 246 344 532 831", "poses_and_their_eV_above_it_on_the_structures_mesh": [["Si to 2 Hf and 1 Si; F to 1 Hf", 0.0], ["Si to 2 Hf and 1 Si; F to 1 Hf", 0.09], ["Si to 2 Hf and 1 Si; F to 1 Hf", 0.28]], "structure_Å": "F1 0.00 0.00 2.97; Si2 -0.69 -0.09 1.52; F3 -1.61 -1.55 1.81; Hf(s) -0.96 0.97 -0.84; Hf(s) -1.60 -2.33 -0.31; Si(s) 0.92 -1.27 -0.04"}, "run_times": ["a search for a fragment's poses with the learned potential PET-MAD (51 atoms): 217 s on 16 vCPUs (AMD EPYC).", "relaxations with a learned potential, and not DFT (51 atoms): 13 s on one shared H100.", "rev-vdW-DF2 relaxation of a slab, 5 runs (48 to 51 atoms): 62 to 279 s each on 16 vCPUs (AMD EPYC, Intel Xeon).", "rev-vdW-DF2 single point on a slab, with a search for lower electronic states, 3 runs (48 to 51 atoms): 25 to 248 s each on 16 vCPUs (AMD EPYC, Intel Xeon).", "r²SCAN+rVV10 single point on a slab, with a search for lower electronic states, 2 runs (48 to 51 atoms): 90 to 156 s each on 16 vCPUs (AMD EPYC, Intel Xeon).", "optB88-vdW single point on a slab, with a search for lower electronic states, 2 runs (48 to 51 atoms): 33 to 50 s each on 16 vCPUs (AMD EPYC).", "RPBE single point on a slab, with a search for lower electronic states, 2 runs (48 to 51 atoms): 24 to 37 s each on 16 vCPUs (AMD EPYC).", "rev-vdW-DF2 force constants of an adsorbate by finite differences in the DFT code (51 atoms): 252 s on 16 vCPUs (Intel Xeon)."]}